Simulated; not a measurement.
{"formula": "Na3FeO3", "space_group": "Cc", "property": "orbital make-up of the electronic states", "method": {"name": "r²SCAN+U (U = 2.5 eV on Fe), with Löwdin's projections of the states", "program": "our DFT code", "known_error": "In our tests on eleven compounds of Cr to Ni, VASP's U, which acts on other orbitals than our DFT code's, gave the d states 1 to 9 points more of the valence edge, in one made the lowest empty state another band's, and moved the d states' centre up by up to 0.4 eV and the anion's p down by up to 0.6 in the five where those were compared, while another choice of orbitals often changes a share by 10 to 60% of itself."}, "notes": ["Our DFT code projects the states on free atoms' orbitals, made orthogonal by Löwdin's method, and our own script averages over energy, so counts and shares are approximate.", "A shell's centre is the mean energy of the middle 80% of its filled states, over all its element's atoms, and its marks are the means around their 10% and 90% points. Its count includes its share of the bonds, so a formally empty shell has one too.", "What a shell has below the lowest energy that is counted, as in the 2s bands of N, O and F, is left out, so its count can be short.", "Energies are from the valence-band top, and states are counted down to −12 eV. A shell may have gaps between its marks, so its centre is a mean and needn't be a level. Weight in a distant band can pull a mark far out, and the centre too.", "The U lowers the filled states of the shell that it acts on and raises the empty ones, so these figures depend on its size.", "The shares of the highest filled and the lowest empty state are means over any states that are degenerate with them. Those within 0.3 eV can differ, since a flatter band nearby can outweigh that state.", "The remaining notes are on the crystal's structure and ground state.", "A real form can lie above another if it is made at high pressure or temperature. DFT can also misrank two forms, as r²SCAN puts rutile above anatase, and hcp Co above bcc.", "In our tests on oxides, the gap in r²SCAN with a U missed measured ones by 0.5 eV on average, and was about as often too wide as too narrow.", "r²SCAN+U can choose the wrong magnetic order, or give one to a crystal that really has none."], "caution": "Some of these results are doubtful; see the notes after them.", "values": {"filled_shells": {"Fe 3d": {"electrons_per_atom": 5.8, "centre_eV": -4.72, "lower_mark_eV": -5.9, "upper_mark_eV": -1.0}, "O 2p": {"electrons_per_atom": 5.3, "centre_eV": -1.85, "lower_mark_eV": -4.1, "upper_mark_eV": -0.5}}, "shares_within_0.3_eV_of_the_valence_band_top_percent": {"O 2p": 79, "Fe 3d": 17, "the rest": 4}, "shares_within_0.3_eV_of_the_conduction_band_bottom_percent": {"Fe 3d": 8, "O 2p": 3, "the rest": 90}, "shares_of_the_highest_filled_state_percent": {"O 2p": 79, "Fe 3d": 17, "the rest": 3}, "shares_of_the_lowest_empty_state_percent": {"Fe 3d": 2, "O 2p": 1, "the rest": 97}}, "structure": {"cell": {"a": 13.175, "b": 10.675, "c": 6.1, "beta": 116.8}, "sites": [["Na", "4a", 0, 0.0248, 0], ["Na", "4a", 0.0176, 0.4777, 0.4135], ["Na", "4a", 0.1231, 0.2899, 0.881], ["Na", "4a", 0.2524, 0.0444, 0.9303], ["Na", "4a", 0.2616, 0.4727, 0.6589], ["Na", "4a", 0.3627, 0.2361, 0.3667], ["Fe", "4a", 0.1334, 0.2383, 0.3487], ["Fe", "4a", 0.3881, 0.2632, 0.9256], ["O", "4a", 0.1417, 0.4022, 0.2495], ["O", "4a", 0.1804, 0.1258, 0.1767], ["O", "4a", 0.2339, 0.2315, 0.69], ["O", "4a", 0.3851, 0.3991, 0.1103], ["O", "4a", 0.438, 0.1236, 0.128], ["O", "4a", 0.4802, 0.3041, 0.7692]], "relaxed_in": "r²SCAN+U (U = 2.5 eV on Fe)", "starting_structure": "a measured one from the Crystallography Open Database"}, "ground_state": {"method": "r²SCAN+U", "program": "our DFT code", "energy_above_hull_meV_per_atom": 7, "magnetic_order": "ferrimagnetic"}, "notes_on_the_results": {"notes": ["The rest of the states lies in shells that aren't named, such as most elements' outer s, or in no orbital, as between the atoms. At the conduction-band bottom it is so large that the named shells are a poor description. Most metals' empty p shells aren't projected on, so their neighbours' counts and shares take in part of that weight.", "The remaining notes are on the crystal's structure and ground state.", "The crystal lies 7 meV per atom above another structure of this formula, a measured one (COD 1534968) in space group P2_1/c.", "Its opposed Fe moments are equal, as in an antiferromagnet, and it counts as ferrimagnetic only because no symmetry relates their sites."]}, "run_times": {"this_property": ["Our DFT code, r²SCAN+U single point with density of states (28 atoms, 80 k-points, 490-point k-mesh for the density of states, spin-polarised): 3.7 min on 16 vCPUs (AMD EPYC)."]}}